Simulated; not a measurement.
{"formula": "KHF2", "space_group": "I4/mcm", "property": "lattice thermal conductivity", "of": {"temperature_K": 300}, "method": {"name": "the phonons' Boltzmann equation with three-phonon, four-phonon and isotope scattering, and wave-like tunnelling between branches, on forces from r²SCAN", "program": "The DFT code, phono3py 4.13 and FourPhonon 1.3, with our own scripts for the force constants", "known_error": "In our tests near 300 K, some in PBEsol, crystals that were too anharmonic for this method or had imaginary modes came out at 0.3 to 4 times the measured value."}, "notes": ["Wavevectors q are in the reciprocal axes of the conventional cell.", "The remaining notes are on the crystal's structure and ground state.", "The gap of a halide in r²SCAN is typically 25 to 35% too narrow, by our tests."], "caution": "Some of these results are doubtful; see the notes after them.", "values": {"conductivity_W_per_m_K": null}, "structure": {"cell": {"a": 5.615, "c": 6.731}, "sites": [["K", "4a", 0, 0, 0.25], ["H", "4d", 0, 0.5, 0], ["F", "8h", 0.1434, 0.6434, 0]], "relaxed_in": "r²SCAN", "starting_structure": "a measured one from the Crystallography Open Database"}, "ground_state": {"method": "r²SCAN", "program": "dft", "energy_above_hull_meV_per_atom": 0, "magnetic_order": "none"}, "notes_on_the_results": {"notes": ["The conductivity isn't settled, since the calculation gives its phonons a mean width of 8.6% of their frequencies, which is too wide for the method, whose limit is 8%. That width may be the method's error, since the crystal has stiff bonds, with phonons up to 1713 cm⁻¹, and where such bonds swing, as in a molecular ion, this method can overstate four-phonon scattering. Without four-phonon scattering, whose calculated rates are unsure once they are so high, the mean width would be 4.4%. The fitted force constants give no imaginary phonon.", "The solution itself came to 1.34 W/(m K), as a mean over directions. That and the figures below may be far off, and count as no values. In our tests, crystals that were too anharmonic mostly came out at 0.4 to 0.9 times their measured conductivities, but CuI at 4 times. The force constants were fitted to the forces in 90 randomly displaced supercells, with Born charges found by perturbation theory with r²SCAN.", "By direction, the solution came to 1.39 W/(m K) in the plane of a and b, and 1.24 along c.", "The heat capacity is 2.18 MJ/(m³ K). In displacements as large as classical thermal motion's, the cubic forces are 27% of the harmonic ones. The strongest bonds set that figure, which says little of a loosely held atom. Over all the modes, most of which carry little heat, the phonons' widths are on average 8.6% of their frequencies, and would be 4.4% without four-phonon scattering. Four-phonon collisions make 28% of the scattering of those that carry the heat.", "Half of the heat is carried by phonons below 67 cm⁻¹, and nine tenths below 145, in a spectrum that reaches 1713 and whose widest gap runs from 648 to 1207. Half is carried by free paths of over 4.9 nm, in modes that hold 1.6% of the heat capacity. Half is carried by phonons that are faster than 2.4 km/s, and half by those that live longer than 1.9 ps. These medians follow whichever modes still carry the heat, so more scattering can raise them.", "By frequency, 30% of the heat is carried below 40 cm⁻¹, and from there, in steps of 20 cm⁻¹, the shares are 15, 18, 13, 7, 6, 5 and 3%, with 3% above 180. By branch, counted from the lowest at each wavevector, the first 6 carry 19, 28, 28, 2, 5 and 1%, and the other 18 together 17%.", "These are the 8 modes with the largest shares of the heat on this mesh of 1,458 wavevectors, each with its number of equivalent wavevectors, its frequency, speed and lifetime, and their joint share: branch 1 at q = (1/9, 0, 1/9), ×8, 22 cm⁻¹, 2.6 km/s, 24 ps, 5.1%; branch 3 at q = (1/9, 0, 0), ×4, 31 cm⁻¹, 4.6 km/s, 9.2 ps, 4.0%; branch 2 at q = (1/9, 0, 0), ×4, 21 cm⁻¹, 3.1 km/s, 19 ps, 3.6%; branch 3 at q = (0, 0, 1/9), ×2, 25 cm⁻¹, 4.5 km/s, 23 ps, 3.6%; branch 3 at q = (2/9, 1/9, 1/9), ×16, 74 cm⁻¹, 4.4 km/s, 2.3 ps, 2.1%; branch 3 at q = (1/9, 0, 1/9), ×8, 38 cm⁻¹, 4.3 km/s, 3.2 ps, 1.9%; branch 2 at q = (1/9, 0, 1/9), ×8, 24 cm⁻¹, 2.9 km/s, 6.2 ps, 1.7%; branch 3 at q = (1/9, 1/9, 0), ×4, 48 cm⁻¹, 5.0 km/s, 4.0 ps, 1.6%. The modes nearest Γ also stand for the longer waves that the mesh misses, so their shares, and those of the lowest frequencies, depend on the mesh. The four-phonon rates are sampled at random, so the lifetime and share of a mode that is scattered mostly that way can be far off.", "It would be the same with one isotope of each element, and the same by relaxation times. Tunnelling between modes gives 22% of it, or 0.29 W/(m K), which is left out of the shares of the heat above. Our own correction for the longest sound waves, which phono3py's mesh samples poorly, gives 8% of the conductivity. In grains of 100 nm, whose walls scatter every phonon, it is 1.21 W/(m K), or 90% as much. Of the heat in those grains, tunnelling aside, half is carried below 72 cm⁻¹ and nine tenths below 149, and the lowest three branches carry 72%. With the bulk crystal's tunnelling, the conductivity within such a grain is 1.27 W/(m K) along a, 1.27 along b and 1.09 along c. Tunnelling isn't calculated again for the mean values with one isotope of each element and in grains, but is held at 0.29 W/(m K). No value is given without four-phonon scattering, since it came out over three times as high or unphysical, as can happen where a mode has almost no three-phonon decay on the mesh.", "By the fitted force constants, the lowest optical mode at Γ is 100 cm⁻¹, with 54% of its kinetic energy on K and 46% on F; and the lowest mode of the waves that double the cell, at q = (1/2, 1/2, 0), is 71 cm⁻¹, moving the atoms mostly along c, with 56% of its kinetic energy on K and 44% on F.", "At 300 K its phonons are strongly damped. Heat then also shifts their frequencies, which is left out, and can change the value by a third or more. The widths and the four-phonon share may be too high, and the conductivity too low, since the crystal has stiff bonds, with phonons up to 1713 cm⁻¹, and where such bonds swing, as in a molecular ion, this method can overstate four-phonon scattering. Hydrogen's zero-point motion is large, and its effect on the force constants is left out. In our test, r²SCAN gave LiH 1.5 times its measured conductivity, and NaH 3 times a pressed pellet's.", "A separate calculation of its harmonic spectrum, by frozen waves, found no imaginary mode at its own wavevectors."]}, "run_times": {"this_property": ["Drawing of randomly displaced supercells: 1 s on 4 vCPUs (AMD EPYC).", "r²SCAN single point, 94 runs: from 6 s (24 atoms, 12 k-points) to 19 s (40 atoms, 9 k-points) on 4 vCPUs (AMD EPYC), summing to 20 min.", "r²SCAN DFPT permittivity and Born charges with their ground state (8 atoms, 5×5×5 k-mesh, further k-points of its own for the field's response): 7 s on 4 vCPUs (AMD EPYC).", "phono3py and FourPhonon, phonon Boltzmann transport with three-phonon scattering and randomly sampled four-phonon processes, after a fit of force constants to given forces (8 atoms, 1,458 three-phonon q-points): 3.2 min on 16 vCPUs (AMD EPYC).", "Together these used 2.2 vCPU-hours."]}}